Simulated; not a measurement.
{"formula": "Zr2V3Al", "space_group": "R-3m", "property": "orbital make-up of the electronic states", "method": {"name": "r²SCAN, with Löwdin's projections of the states", "program": "our DFT code", "known_error": "In our tests on 61 crystals, our DFT code and VASP agreed within 0.05 eV on a centre and 1 point on a share nine times in ten, but another choice of orbitals often changes a share by 10 to 60% of itself, and typically moves a centre by 0.1 eV, or by 0.3 for an early metal's d and 0.7 for a metal's p."}, "notes": ["Our DFT code projects the states on free atoms' orbitals, made orthogonal by Löwdin's method, and our own script averages over energy, so counts and shares are approximate.", "A shell's centre is the mean energy of the middle 80% of its filled states, over all its element's atoms, and its marks are the means around their 10% and 90% points. Its count includes its share of the bonds, so a formally empty shell has one too.", "Energies are from the Fermi level, and states are counted down to −17 eV. A shell may have gaps between its marks, so its centre is a mean and needn't be a level. Weight in a distant band can pull a mark far out, and the centre too.", "Densities of states are of both spins, and are converged to about 5%, except beside narrow peaks and in dips. Those at the Fermi level are averaged over about 0.1 eV, so beside a steep edge they take in its tail.", "The rest of the states lies in shells that aren't named, such as most elements' outer s, or in no orbital, as between the atoms. Most metals' empty p shells aren't projected on, so their neighbours' counts and shares take in part of that weight.", "The remaining notes are on the crystal's structure and ground state.", "r²SCAN can give a metal moments that are too large, or that the real one lacks, and can choose the wrong order."], "caution": "The crystal's structure or ground state is in some doubt; see the notes after the results.", "structure": {"cell": {"a": 5.187, "c": 13.503}, "sites": [["Zr", "6c", 0, 0, 0.3779], ["V", "9d", 0.5, 0, 0.5], ["Al", "3a", 0, 0, 0]], "relaxed_in": "r²SCAN", "starting_structure": "a calculated one from the Alexandria database"}, "values": {"filled_shells": {"Zr 4d": {"electrons_per_atom": 3.1, "centre_eV": -1.41, "lower_mark_eV": -3.5, "upper_mark_eV": -0.3}, "V 3d": {"electrons_per_atom": 3.9, "centre_eV": -1.31, "lower_mark_eV": -2.7, "upper_mark_eV": -0.3}, "Al 3p": {"electrons_per_atom": 2.6, "centre_eV": -2.42, "lower_mark_eV": -4.1, "upper_mark_eV": -0.8}}, "states_at_the_fermi_level_per_eV_per_atom": 0.96, "mean_states_per_eV_per_atom_in_ranges_from_the_fermi_level": {"−1.5 to 0 eV": 1.43, "−0.3 to 0 eV": 1.1, "0 to 0.3 eV": 1.01, "0 to 1.5 eV": 0.86}, "shares_at_the_fermi_level_percent": {"V 3d": 49, "Zr 4d": 36, "Al 3p": 3, "the rest": 12}, "states_at_the_fermi_level_per_eV_per_atom_of_its_element": {"Zr 4d": 1.04, "V 3d": 0.93, "Al 3p": 0.19}}, "ground_state": {"method": "r²SCAN", "program": "our DFT code", "energy_above_hull_meV_per_atom": 64, "magnetic_order": "antiferromagnetic"}, "notes_on_the_results": {"notes": ["Within 1.5 eV of the Fermi level the density of states, per eV and atom and averaged over about 0.1 eV, is highest (1.68) at −1.25 eV. It stays above half of that from −2.38 to +0.88 eV, which reaches beyond those 1.5 eV. Within 1.5 eV of the Fermi level it is lowest (0.40) at +1.05 eV.", "The remaining notes are on the crystal's structure and ground state.", "In its magnetic order, a distortion strains the crystal by up to 1.5% and shifts atoms by up to 0.09 Å, which is averaged out in the structure that is given."]}, "run_times": {"this_property": ["Our DFT code, r²SCAN single point with density of states (12 atoms, 256 k-points, 1,800-point k-mesh for the density of states, spin-polarised): 2.0 min on 16 vCPUs (AMD EPYC)."]}}